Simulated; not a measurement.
{"formula": "K3Sc2AlSe6", "space_group": "C2/m", "property": "effective masses", "method": {"name": "r²SCAN+rVV10 without spin–orbit coupling or phonons, as the bare bands' conductivity masses, averaged over each edge's carriers at 300 K", "program": "The DFT code and BoltzTraP2 26.3.1", "known_error": "In our tests against HSE06 with spin–orbit coupling, r²SCAN's mean masses were 8% off for the electrons of 12 semiconductors and 13% off for the holes of nine, which were mostly too light."}, "notes": ["A carrier's mass is the harmonic mean over directions.", "The distance to the next band is the least at one k-point, among the states within 0.1 eV of the edge.", "Coordinates of k are in the reciprocal axes of the conventional cell.", "The remaining notes are on the crystal's structure and ground state.", "The gap in r²SCAN+rVV10 is typically 20 to 30% too narrow, by our tests."], "structure": {"cell": {"a": 6.803, "b": 11.789, "c": 7.832, "beta": 106.87}, "sites": [["K", "2a", 0, 0, 0], ["K", "4g", 0, 0.3289, 0], ["Sc", "4h", 0, 0.1662, 0.5], ["Al", "2d", 0, 0.5, 0.5], ["Se", "4i", 0.2444, 0, 0.6938], ["Se", "8j", 0.224, 0.3399, 0.6922]], "relaxed_in": "r²SCAN+rVV10", "starting_structure": "a calculated one from the Alexandria database"}, "values": {"electron_mass_mₑ": 0.71, "electron_masses_by_direction_mₑ": {"along b": 0.48, "along a": 0.48, "normal to the ab plane": 27}, "electron_density_of_states_mass_mₑ": 2.2, "effective_density_of_conduction_states_at_300_K_per_cm3": 8e+19, "conduction_bottom_at": "near k = (0.33, 1, −0.4)", "distance_to_the_next_conduction_band_eV": 0.5, "hole_mass_mₑ": 0.77, "hole_masses_by_direction_mₑ": {"along a": 0.51, "along b": 0.58, "normal to the ab plane": 4.3}, "hole_density_of_states_mass_mₑ": 1.3, "effective_density_of_valence_states_at_300_K_per_cm3": 3.7e+19, "valence_top_at": "Γ", "distance_to_the_next_valence_band_eV": 0.0}, "ground_state": {"method": "r²SCAN+rVV10", "program": "dft", "energy_above_hull_meV_per_atom": 64, "magnetic_order": "none"}, "run_times": {"this_property": ["r²SCAN+rVV10 single point with band energies, 6 runs (12 atoms, 40 k-points): from 16 s (bands at 95 k-points) to 51 s (bands at 297 k-points) on 16 vCPUs (Intel Xeon), summing to 3.1 min.", "r²SCAN+rVV10 single point with band energies (12 atoms, 40 k-points, bands at 1 k-point): 11 s on 4 vCPUs (Intel Xeon).", "BoltzTraP2, band interpolation and Boltzmann transport (12 atoms, 4 bands, 662 irreducible k-points): 40 s on 4 vCPUs (AMD EPYC).", "Together these used 53 vCPU-minutes."]}}